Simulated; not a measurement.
{"formula": "AmV(PO4)2", "space_group": "C2/m", "property": "band gap", "method": {"name": "HSE06, without phonons or spin–orbit coupling", "program": "our DFT code", "known_error": "We have no test on such magnets, and in our tests on four magnetic dioxides of actinides HSE06 missed the measured gap by 0.3 eV on average."}, "notes": ["Whether the gap is direct is judged in the zone of the magnetic cell, which is twice as large as the crystal's primitive cell and folds its bands.", "With americium this gap may depend on the code: in our one test, of its diiodide, VASP's was 0.4 eV narrower than our DFT code's.", "HSE06 can hold up moments and open a false gap in a compound that is really a metal, as many with one d electron or a mixed valence are.", "Excitations within a partly filled d shell can absorb light far below this gap.", "Spin–orbit coupling, which is left out, splits a partly filled f shell, and may change this gap markedly.", "The remaining notes are on the crystal's structure and ground state.", "Nearly all the compounds of Am from which the hull is built are copies of like elements' compounds, so a missing competing phase is likelier than usual.", "A partly filled 5f shell has several states in r²SCAN, and a calculation can end in one that is up to 0.1 eV per atom above the lowest, with another gap and another ranking of the magnetic orders. In our tests against measurement, r²SCAN bound trivalent americium too weakly, by about 0.8 eV for each Am atom, and tetravalent by 0.4. So it can make americium divalent where it really isn't.", "The ground state's moments on americium are the spins alone, without the orbital moments that spin–orbit coupling brings. In trivalent americium, the usual kind, the orbital moment cancels the spin, so americium may really have no moment.", "r²SCAN puts the filled 5f levels of americium too high and the empty ones too low, so the real gap may be much wider than r²SCAN's, as it was by 1.5 to 2 eV in our tests of three dioxides.", "r²SCAN+U can choose the wrong magnetic order, or give one to a crystal that really has none."], "caution": "The crystal's structure or ground state is in some doubt; see the notes after the results.", "values": {"band_gap_eV": 2.67, "gap_type": "indirect, but nearly direct", "least_direct_gap_eV": 2.69, "band_gap_with_spin_orbit_eV": null, "sizes_of_the_largest_moments_within_atomic_spheres_μB": {"Am": 5.54, "V": 1.51}}, "structure": {"cell": {"a": 7.937, "b": 5.226, "c": 7.126, "beta": 94.18}, "sites": [["Am", "2a", 0, 0, 0], ["V", "2c", 0, 0, 0.5], ["P", "4i", 0.3679, 0, 0.7278], ["O", "4i", 0.2395, 0, 0.56], ["O", "4i", 0.2991, 0, 0.9228], ["O", "8j", 0.0214, 0.2556, 0.2831]], "relaxed_in": "r²SCAN+U (U = 1 eV on V)", "starting_structure": "a guess, made by putting other elements into another crystal's structure, with its cell estimated from like compounds, by learned potentials and a fit to DFT's volumes"}, "ground_state": {"method": "r²SCAN+U", "program": "our DFT code", "energy_above_hull_meV_per_atom": 22, "band_gap_eV": 0.59, "band_gap_with_spin_orbit_eV": 0.56, "magnetic_order": "antiferromagnetic"}, "notes_on_the_results": {"notes": ["HSE06 with spin–orbit coupling isn't set up here for magnets. The change that the coupling makes in r²SCAN+U would leave a gap of 2.64 eV, but what it does to this partly filled shell there needn't hold in HSE06.", "The remaining notes are on the crystal's structure and ground state.", "In its magnetic order, a distortion strains the crystal by up to 0.2%, which is averaged out in the structure that is given."]}, "run_times": {"this_property": ["Our DFT code, HSE06 single point with band energies, 2 runs (24 atoms, 30 k-points, bands at 7 k-points, spin-polarised): 18 to 20 min each on 16 vCPUs (Intel Xeon).", "Our DFT code, PBEsol+U single point, 2 runs (24 atoms, 12 k-points, spin-polarised): 15 to 21 s each on 4 vCPUs (Intel Xeon).", "Our DFT code, PBEsol+U search for the lowest filling of the orbitals (24 atoms, 12 k-points, spin-polarised, light settings): 2.0 min on 4 vCPUs (Intel Xeon).", "Together these used 10 vCPU-hours."]}}